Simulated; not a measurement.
{"formula": "CrFe3Pd12", "space_group": "P4/mmm", "property": "band gap", "method": {"name": "HSE06, without phonons or spin–orbit coupling", "program": "dft", "known_error": "In our tests HSE06 closed several narrow gaps, of up to 0.3 eV, and an optical one of 0.75 eV. A zero can also be false where the real crystal has a lower symmetry."}, "notes": ["The remaining notes are on the crystal's structure and ground state.", "r²SCAN puts the magnetic metals Cr, Fe and Co too low in energy beside many of their compounds, so one that has been made can seem unstable, most of all where that element is among its competing phases.", "r²SCAN can give a metal moments that are too large, or that the real one lacks, and can choose the wrong order."], "structure": {"cell": {"a": 3.875, "c": 15.443}, "sites": [["Cr", "1a", 0, 0, 0], ["Fe", "1b", 0, 0, 0.5], ["Fe", "2g", 0, 0, 0.25], ["Pd", "1c", 0.5, 0.5, 0], ["Pd", "1d", 0.5, 0.5, 0.5], ["Pd", "2h", 0.5, 0.5, 0.252], ["Pd", "4i", 0, 0.5, 0.129], ["Pd", "4i", 0, 0.5, 0.3761]], "relaxed_in": "r²SCAN", "starting_structure": "a calculated one from the Alexandria database"}, "values": {"band_gap_eV": 0.0}, "ground_state": {"method": "r²SCAN", "program": "dft", "energy_above_hull_meV_per_atom": 11, "band_gap_eV": 0.0, "magnetic_order": "ferrimagnetic"}, "notes_on_the_results": {"notes": ["Neither spin has a gap at the Fermi level in HSE06."]}, "run_times": {"this_property": ["HSE06 single point with band energies (16 atoms, 98 k-points, bands at 11 k-points, spin-polarised): 2.4 min on 32 vCPUs (Intel Xeon).", "HSE06 single point (16 atoms, 98 k-points, spin-polarised): 3.1 min on 16 vCPUs (Intel Xeon).", "Together these used 2.1 vCPU-hours."]}}